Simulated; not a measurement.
{"formula": "RhSi3P2", "space_group": "P1", "property": "dielectric response", "method": {"name": "r²SCAN perturbation theory, at 0 K", "program": "dft", "known_error": "In our tests against measurements, in r²SCAN, electronic permittivities over 5, in transition metals' compounds, were typically 16% too high (12 crystals), and static ones under 20 in those compounds were 13% off (10, mostly measured at room temperature)."}, "notes": ["In our tests on crystals that have gaps under 1.5 eV and no Pb or Bi, the electronic permittivity was up to 40% off.", "The indices and the reflectance, at normal incidence, hold well below the gap and above the vibrations, and the polarisability is by Clausius and Mossotti's relation. A single permittivity is a mean over directions, and the single index and the reflectance follow from the mean electronic permittivity. The principal indices are listed lowest first, and the birefringence is their spread.", "Tensors have x along a and y in the plane of a and b, and a Born tensor is that of the atom at its site's listed position, with a row for each direction of the field. An element's sites are numbered in the structure's order.", "The listed frequencies are harmonic, at Γ and transverse, with each degenerate set given once. Stability away from Γ wasn't calculated.", "The static permittivity is for a cell that keeps its shape, so it leaves out any part from a piezoelectric strain."], "caution": "Some of these results are doubtful; see the notes after them.", "values": {"static_permittivity": 19.5, "electronic_permittivity": 16.7, "ionic_permittivity": 2.78, "refractive_index": 4.09, "principal_refractive_indices": [3.93, 4.109, 4.221], "birefringence": 0.291, "reflectance_below_the_gap": 0.368, "electronic_polarisability_Å3_per_formula_unit": 20.0, "static_permittivity_tensor": [[18.6, -0.2, 0.8], [-0.2, 18.8, 0.5], [0.8, 0.5, 21.1]], "electronic_permittivity_tensor": [[15.7, -0.1, 0.7], [-0.1, 16.9, -0.1], [0.7, -0.1, 17.5]], "born_charges_e": [{"site": "Rh1", "mean": -3.59, "tensor": [[-3.89, 0.3, 0.13], [0.28, -3.0, -0.78], [0, -0.63, -3.87]]}, {"site": "Rh2", "mean": -3.73, "tensor": [[-4.2, 0.24, 0.05], [0.14, -2.55, -0.36], [-0.12, -0.33, -4.45]]}, {"site": "Si1", "mean": 2.0, "tensor": [[2.14, -0.02, -0.12], [0.05, 2.22, 0.31], [0.03, 0.28, 1.65]]}, {"site": "Si2", "mean": 2.12, "tensor": [[2.02, -0.85, 0.35], [-0.6, 2.03, 0.11], [0.16, 0.05, 2.32]]}, {"site": "Si3", "mean": 1.82, "tensor": [[1.96, 0.09, -0.06], [0.1, 1.55, -0.58], [-0.22, -0.39, 1.95]]}, {"site": "Si4", "mean": 1.4, "tensor": [[1.27, 0.39, -0.08], [0.24, 1.27, 0.28], [-0.07, 0.27, 1.65]]}, {"site": "Si5", "mean": 1.68, "tensor": [[2.14, -0.33, 0.19], [-0.31, 0.88, 0.47], [0.32, 0.37, 2.0]]}, {"site": "Si6", "mean": 2.13, "tensor": [[2.06, -0.14, -0.12], [-0.13, 2.07, -0.02], [-0.03, 0.18, 2.26]]}, {"site": "P1", "mean": -0.9, "tensor": [[-0.63, 0, 0.06], [0.2, -1.09, 0.03], [0.14, 0.04, -1.0]]}, {"site": "P2", "mean": -0.95, "tensor": [[-0.83, 0.14, -0.01], [0.19, -1.38, 0.29], [-0.03, 0.19, -0.65]]}, {"site": "P3", "mean": -1.16, "tensor": [[-1.24, 0.31, 0.28], [0.03, -1.16, 0.01], [0.26, 0.14, -1.08]]}, {"site": "P4", "mean": -0.82, "tensor": [[-0.8, -0.12, -0.68], [-0.18, -0.86, 0.24], [-0.43, -0.16, -0.78]]}], "infrared_active_frequencies_cm-1": [146, 163, 170, 182, 192, 206, 214, 223, 226, 235, 238, 258, 260, 272, 281, 291, 304, 307, 321, 382, 387, 416, 433, 444, 454, 458, 462, 469, 476, 483, 494, 507, 529], "permittivity_that_each_adds": [0.01, 0.01, 0.01, 0.17, 0.04, 0.3, 0.11, 0.14, 0.03, 0.04, 0.04, 0.23, 0.02, 0.16, 0.07, 0.26, 0.12, 0.01, 0.22, 0.01, 0.03, 0.05, 0.05, 0.04, 0.08, 0.02, 0.07, 0.06, 0.16, 0.07, 0.07, 0.02, 0.06], "other_optical_frequencies_cm-1": [], "highest_polar_longitudinal_frequency_cm-1": 533}, "structure": {"cell": {"a": 5.125, "b": 5.528, "c": 7.534, "alpha": 95.21, "beta": 93.19, "gamma": 109.65}, "sites": [["Rh", "1a", 0, 0, 0], ["Rh", "1a", 0.1243, 0.2476, 0.3936], ["Si", "1a", 0.1931, 0.7245, 0.8249], ["Si", "1a", 0.3357, 0.997, 0.2256], ["Si", "1a", 0.4802, 0.2779, 0.6365], ["Si", "1a", 0.6973, 0.6106, 0.083], ["Si", "1a", 0.778, 0.2464, 0.1697], ["Si", "1a", 0.8144, 0.8725, 0.4949], ["P", "1a", 0.3173, 0.3875, 0.8951], ["P", "1a", 0.4303, 0.6513, 0.3089], ["P", "1a", 0.6288, 0.9687, 0.7512], ["P", "1a", 0.9189, 0.523, 0.5692]], "relaxed_in": "r²SCAN", "starting_structure": "a calculated one from the Alexandria database"}, "ground_state": {"method": "r²SCAN", "program": "dft", "energy_above_hull_meV_per_atom": 75, "magnetic_order": "none"}, "notes_on_the_results": {"notes": ["The k-mesh may be coarse for the vibrations. It wasn't refined further, since a small error in their forces would change the static permittivity by under 4%.", "The least direct gap is only 1.15 eV in r²SCAN, whose gaps are usually too narrow, so the electronic permittivity and the figures that grow with it may be too large. In our tests r²SCAN's ε∞ was 7% above measurement in GaAs, but 29% in Cu₂O, whose band edge has d states.", "Of the 2.78 that the ions add to the mean permittivity, 0.30 comes from the vibration at 206 cm⁻¹ (kinetic energy 37% Rh, 35% Si and 28% P), 0.26 from that at 291 cm⁻¹ (67% Si, 18% P and 14% Rh) and 0.23 from that at 258 cm⁻¹ (39% Si, 32% P and 29% Rh). The lowest vibration that adds 0.1 or more is at 182 cm⁻¹ (38% Si, 36% P and 26% Rh), and adds 0.17. The polar vibrations' mean frequency, weighted by what each adds and taken over inverse squares, is 270 cm⁻¹.", "The lowest optical vibration's kinetic energy is 71% Rh, 18% Si and 11% P, and the highest one's 84% Si and 15% P.", "The remaining notes are on the crystal's structure and ground state.", "At its size, the gap in r²SCAN is typically 20 to 40% too narrow, by our tests, and can be under half the real one."]}, "run_times": {"this_property": ["r²SCAN DFPT Γ-point phonons, permittivity and Born charges with their ground state (12 atoms, 120 k-points, 432-point k-mesh for the density and further k-points of its own for the field's response): 4.7 min on 16 vCPUs (Intel Xeon)."]}}